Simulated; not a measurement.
{"formula": "TlSmW2O8", "space_group": "C2/c", "property": "lattice thermal conductivity", "of": {"temperature_K": 300}, "method": {"name": "the phonons' Boltzmann equation with three-phonon, four-phonon and isotope scattering, and wave-like tunnelling between branches, on forces from r²SCAN", "program": "Our DFT code, phono3py 4.13 and FourPhonon 1.3, with our own scripts for the force constants", "known_error": "In our test of r²SCAN near 300 K on 44 crystals that are bonded in three dimensions, it lay typically 13% above single crystals' measured values and 50% above polycrystals', and one in ten was off by a factor of 2."}, "notes": ["The conductivity is a mean over directions, for the perfect lattice as it is at 0 K, whether or not that survives to this temperature.", "The force constants were fitted to the forces in 70 randomly displaced supercells, with Born charges found by perturbation theory in our DFT code with r²SCAN.", "The strongest bonds set the cubic forces' share, which says little of a loosely held atom.", "The carriers' medians are weighted by the heat that each mode carries, and that of the free path needn't be the product of the other two. These medians follow whichever modes still carry the heat, so more scattering can raise them.", "Branches are counted from the lowest at each wavevector.", "The phonons' mesh has 250 wavevectors, and a listed mode's share of the heat is that of all its equivalent wavevectors together. The modes nearest Γ also stand for the longer waves that the mesh misses, so their shares, and those of the lowest frequencies, depend on the mesh.", "Tunnelling between branches is in the conductivity, and is left out of the shares of the heat and of the medians.", "The 4f levels of Sm, which scatter phonons and hold heat in a real crystal, are left out.", "Wavevectors q are in the reciprocal axes of the conventional cell.", "The vibrations are calculated without spin–orbit coupling, which can shift them with such heavy atoms.", "Our tests of these vibrations against measurement had no crystal with a partly filled 4f shell in the core.", "The remaining notes are on the crystal's structure and ground state.", "Sm is calculated as trivalent, with its 4f electrons held in the core, so their moment and levels are left out. Its PAW file is pslibrary's, regenerated with an added f projector that was set by agreement with VASP.", "Sm's empty 4f level may really lie below the conduction band, and narrow the gap.", "The gap in r²SCAN is usually too narrow, unless a real 4f level lies inside it.", "The ground state's values with spin–orbit coupling are our DFT code's without it, plus the changes that VASP finds in r²SCAN, since our DFT code can't add it with our PAW files that hold 4f electrons in the core."], "values": {"conductivity_W_per_m_K": 1.9, "conductivity_by_axis_W_per_m_K": {"a": 1.9, "b": 1.4, "c": 2.4}, "principal_conductivities_W_per_m_K": [1.4, 1.7, 2.4], "isotopically_pure_conductivity_W_per_m_K": 1.9, "conductivity_in_100_nm_grains_W_per_m_K": 1.6, "conductivity_by_axis_within_one_100_nm_grain_W_per_m_K": {"a": 1.7, "b": 1.1, "c": 2.1}, "frequency_below_which_heat_is_carried_in_100_nm_grains_cm-1": {"50%": 78, "90%": 373}, "percent_of_heat_by_the_lowest_three_branches_in_100_nm_grains": 36, "lattice_thermal_diffusivity_mm2_per_s": 0.8, "isochoric_heat_capacity_MJ_per_m3_K": 2.31, "heat_carriers": {"median_free_path_nm": 5.2, "median_speed_km_per_s": 1.6, "median_lifetime_ps": 4.0, "percent_of_heat_capacity_that_carries_half_the_heat": 2.6}, "frequency_below_which_heat_is_carried_cm-1": {"50%": 62, "90%": 338}, "percent_of_heat_by_frequency_cm-1": {"0 to 100": 63, "100 to 200": 16, "200 to 300": 8, "300 to 400": 6, "400 to 500": 2, "500 to 600": 0, "600 to 700": 2, "over 700": 3}, "percent_of_heat_by_branch": {"1": 16, "2": 19, "3": 11, "4": 0, "5": 0, "6": 1, "7 to 72": 53}, "modes_that_carry_the_most_heat": [{"branch": 3, "at": "q = (0, 1/5, 0)", "equivalent_wavevectors": 2, "frequency_cm-1": 28, "speed_km_per_s": 4.1, "lifetime_ps": 25, "percent_of_heat": 3.6}, {"branch": 3, "at": "q = (1/5, 0, 0)", "equivalent_wavevectors": 2, "frequency_cm-1": 34, "speed_km_per_s": 3.5, "lifetime_ps": 21, "percent_of_heat": 3.3}, {"branch": 1, "at": "q = (1/5, 1/5, 0)", "equivalent_wavevectors": 4, "frequency_cm-1": 21, "speed_km_per_s": 1.9, "lifetime_ps": 42, "percent_of_heat": 3.0}, {"branch": 2, "at": "q = (0, 1/5, 0)", "equivalent_wavevectors": 2, "frequency_cm-1": 17, "speed_km_per_s": 2.4, "lifetime_ps": 49, "percent_of_heat": 2.5}, {"branch": 2, "at": "q = (1/5, 0, 0)", "equivalent_wavevectors": 2, "frequency_cm-1": 17, "speed_km_per_s": 2.2, "lifetime_ps": 37, "percent_of_heat": 2.3}, {"branch": 2, "at": "q = (1/5, 1/5, 0)", "equivalent_wavevectors": 4, "frequency_cm-1": 23, "speed_km_per_s": 2.0, "lifetime_ps": 27, "percent_of_heat": 2.2}, {"branch": 1, "at": "q = (1/5, 0, −1/5)", "equivalent_wavevectors": 2, "frequency_cm-1": 18, "speed_km_per_s": 2.2, "lifetime_ps": 28, "percent_of_heat": 1.9}, {"branch": 2, "at": "q = (1/5, 1/5, −1/5)", "equivalent_wavevectors": 4, "frequency_cm-1": 24, "speed_km_per_s": 2.0, "lifetime_ps": 21, "percent_of_heat": 1.9}], "heat_capacity_weighted_anharmonic_linewidth_percent_of_frequency": 2.1, "cubic_forces_at_classical_thermal_displacements_percent_of_harmonic": 14, "four_phonon_percent_of_heat_carrying_phonons_scattering": 10, "tunnelling_percent_of_conductivity": 16}, "structure": {"cell": {"a": 10.77, "b": 10.604, "c": 7.599, "beta": 130.62}, "sites": [["Tl", "4e", 0, 0.2055, 0.25], ["Sm", "4e", 0, 0.7728, 0.25], ["W", "8f", 0.1944, 0.4991, 0.7334], ["O", "8f", 0.0252, 0.3941, 0.9744], ["O", "8f", 0.1299, 0.0775, 0.6901], ["O", "8f", 0.1885, 0.4285, 0.4402], ["O", "8f", 0.2313, 0.1567, 0.1324]], "relaxed_in": "r²SCAN", "starting_structure": "a measured one from the Crystallography Open Database"}, "ground_state": {"method": "r²SCAN", "program": "our DFT code", "energy_above_hull_meV_per_atom": 0, "magnetic_order_without_4f_moments": "none"}, "notes_on_the_results": {"notes": ["The direction of the lowest principal value lies along b.", "The conductivity would be 11% higher without four-phonon scattering, and unchanged in the relaxation-time approximation.", "Our own correction for the longest sound waves, which phono3py's mesh samples poorly, gives 11% of the conductivity.", "The grains' walls are taken to scatter every phonon. The conductivity in grains includes 0.30 W/(m K) of tunnelling, which was calculated again with the walls' scattering added to the modes' widths. The values by axis within one grain include tunnelling.", "Tunnelling isn't calculated again for the mean values without four-phonon scattering and with one isotope of each element, but is held at 0.30 W/(m K).", "By the fitted force constants, the lowest optical mode at Γ is 44 cm⁻¹, moving the atoms mostly along a, with 95% of its kinetic energy on Tl; and the lowest mode of the waves that double the cell, at q = (1/2, 1/2, 0), is 37 cm⁻¹, with 65% of its kinetic energy on Tl and 23% on W. Under 40 cm⁻¹ the fit can be off by tens of cm⁻¹, and can hide a weak instability. A mode can be low because its atoms are heavy, so these shares needn't show which atom is held most loosely.", "A separate calculation of its harmonic spectrum, by frozen waves, found no imaginary mode at its own wavevectors."]}, "run_times": {"this_property": ["Drawing of randomly displaced supercells: 2 s on 4 vCPUs (AMD EPYC).", "Our DFT code, r²SCAN single point, 74 runs: from 8 s (72 atoms, 4 k-points) to 31 s (120 atoms, 6 k-points) on 16 vCPUs (AMD EPYC), summing to 18 min.", "Our DFT code, r²SCAN DFPT permittivity and Born charges with their ground state (24 atoms, 3×3×3 k-mesh, 4×4×4 k-mesh for the field's response in a reduced basis): 3.4 min on 16 vCPUs (AMD EPYC).", "phono3py and FourPhonon, phonon Boltzmann transport with three-phonon scattering and randomly sampled four-phonon processes, after a fit of force constants to given forces (24 atoms, 250 three-phonon q-points): 9.4 min on 16 vCPUs (AMD EPYC).", "Together these used 8.1 vCPU-hours."]}}